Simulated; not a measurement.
{"formula": "Gd2O3", "space_group": "Ia-3", "property": "the gap and the moments in a hybrid functional", "method": {"name": "a hybrid functional, starting from the crystal as relaxed in r²SCAN", "program": "dft", "settings": {"hybrid": "PBE0"}, "run_in": "PBE0", "as_run": ["The DFT code calculated the crystal as relaxed in r²SCAN, with no atom moved and in its magnetic order, in PBE0, which has 25% exact exchange at every range, with the rest of exchange and correlation from PBE."], "in_general": "Bands and any moments are made self-consistent in the hybrid from the ground state's magnetic order, with atoms held and without spin–orbit coupling. The less a crystal screens, the more exact exchange it needs. In our tests against 125 nonmagnetic solids' measured gaps, HSE06 was mostly nearer where PBE0 gave under 5 eV, which averaged 0.5 too wide. PBE0 was nearer above. Beyond 6.5 eV both fell short. The DFT code gives the levels and the moments, and our own scripts find the band edges among them."}, "notes": ["The DFT code calculated the crystal as relaxed in r²SCAN, with no atom moved and in its magnetic order, in PBE0, which has 25% exact exchange at every range, with the rest of exchange and correlation from PBE."], "structure": {"cell": {"a": 10.801}, "sites": [["Gd", "8a", 0, 0, 0], ["Gd", "24d", 0.2813, 0, 0.25], ["O", "48e", 0.0993, 0.1408, 0.6292]], "relaxed_in": "r²SCAN", "starting_structure": "a measured one from the Crystallography Open Database"}, "values": {"band_gap_by_PBE0_in_eV": 5.87}, "notes_on_the_results": {"notes": ["Band gap (PBE0): 5.87 eV, indirect, from H to Γ. Both edges belong to the spin of the positive moments. The least direct gap within one spin is 5.90 eV, at Γ. r²SCAN's own gap is 3.91 eV, and its least direct gap within one spin is 3.95 eV.", "Moments in PBE0: Gd1 6.88 (6.86 before), Gd2 6.87 (6.85 before) μB, with a net moment of 0.00 μB per formula unit."]}, "run_times": {"this_calculation": ["PBE0 single point with band energies (40 atoms, 2×2×2 k-mesh, bands at 1 k-point, spin-polarised): 65 s on 32 vCPUs (Intel Xeon)."]}}